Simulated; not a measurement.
{"formula": "Ag2Sc2TiS6", "space_group": "P-31m", "property": "electronic permittivity and Born charges", "method": {"name": "HSE06 perturbation theory, with the ions held, on the structure from r²SCAN", "program": "dft", "known_error": "In our tests of HSE06 on 19 crystals without moments, the electronic permittivity was typically 2% from the measured one, and at worst 35% too low."}, "notes": ["The indices and the reflectance, at normal incidence, hold well below the gap and above the vibrations, and the polarisability is by Clausius and Mossotti's relation. A single permittivity is a mean over directions, and the single index and the reflectance follow from the mean electronic permittivity. The principal indices are listed lowest first, and the birefringence is their spread.", "Tensors have x along a and y in the plane of a and b, and a Born tensor is that of the atom at its site's listed position, with a row for each direction of the field.", "The structure's stability wasn't tested in HSE06.", "The remaining notes are on the crystal's structure and ground state.", "r²SCAN puts Cu's and Ag's filled d levels too high, so such a compound's gap is typically 0.6 to 1.1 eV too narrow, and can close."], "caution": "Some of these results are doubtful; see the notes after them.", "values": {"electronic_permittivity": 9.08, "refractive_index": 3.01, "principal_refractive_indices": [2.87, 3.084, 3.084], "birefringence": 0.214, "reflectance_below_the_gap": 0.252, "electronic_polarisability_Å3_per_formula_unit": 37.6, "electronic_permittivity_tensor": [[9.51, 0, 0], [0, 9.51, 0], [0, 0, 8.23]], "born_charges_e": [{"site": "Ag", "mean": 1.56, "tensor": [[1.52, 0, 0], [0, 1.52, 0], [0, 0, 1.64]]}, {"site": "Sc", "mean": 3.56, "tensor": [[4.32, 0, 0], [0, 4.32, 0], [0, 0, 2.04]]}, {"site": "Ti", "mean": 6.27, "tensor": [[7.15, 0, 0], [0, 7.15, 0], [0, 0, 4.53]]}, {"site": "S", "mean": -2.75, "tensor": [[-3.5, 0, 0.76], [0, -2.77, 0], [0.64, 0, -1.98]]}]}, "structure": {"cell": {"a": 6.267, "c": 6.348}, "sites": [["Ag", "2c", "1/3", "2/3", 0], ["Sc", "2d", "1/3", "2/3", 0.5], ["Ti", "1b", 0, 0, 0.5], ["S", "6k", 0.3187, 0, 0.2746]], "relaxed_in": "r²SCAN", "starting_structure": "a calculated one from the Alexandria database"}, "ground_state": {"method": "r²SCAN", "program": "dft", "energy_above_hull_meV_per_atom": 18, "magnetic_order": "none"}, "notes_on_the_results": {"notes": ["Where the gap without exact exchange is narrow or closed, as it is here, HSE06's electronic permittivity can be far off."]}, "run_times": {"this_property": ["HSE06 single point (11 atoms, 4×4×4 k-mesh): 28 s on 16 vCPUs (Intel Xeon).", "HSE06 DFPT permittivity and Born charges with their ground state (11 atoms, 4×4×4 k-mesh, further k-points of its own for the field's response): 1.7 min on 32 vCPUs (Intel Xeon).", "Together these used 61 vCPU-minutes."]}}